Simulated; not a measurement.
{"formula": "LaScIr2Al", "space_group": "I-4m2", "property": "plasma frequency and Fermi velocity", "method": {"name": "r²SCAN", "program": "The DFT code and BoltzTraP2 26.3.1", "known_error": "In our tests on 28 metals, its plasma frequencies missed the measured ones by 13% in the median and were mostly too high, most of all in the magnets Fe and FeSn, at 1.7 and 2.6 times the measured."}, "notes": ["BoltzTraP2 interpolated the bands from 187 irreducible k-points. The sums over the Fermi surface are at 300 K, without spin–orbit coupling. The plasma frequency is Drude's, unscreened. All electrons are taken to have one mean free path λ, which isn't calculated. Correlations that make electrons heavier are left out."], "values": {"plasma_frequency_eV": 3.76, "rms_fermi_velocity_1e5_m_per_s": 4.17, "resistivity_times_mean_free_path_1e-16_ohm_m2": 15.9, "lowest_plasma_frequency_eV": 3.6, "highest_plasma_frequency_eV": 3.84, "resistivity_times_mean_free_path_along_best_axis_1e-16_ohm_m2": 15.2, "resistivity_times_mean_free_path_along_worst_axis_1e-16_ohm_m2": 17.4}, "structure": {"cell": {"a": 4.162, "c": 11.729}, "sites": [["La", "2a", 0, 0, 0], ["Sc", "2c", 0, 0.5, 0.25], ["Ir", "4e", 0, 0, 0.3864], ["Al", "2d", 0, 0.5, 0.75]], "relaxed_in": "r²SCAN", "starting_structure": "a calculated one from the Alexandria database"}, "ground_state": {"method": "r²SCAN", "program": "dft", "energy_above_hull_meV_per_atom": 44, "magnetic_order": "none"}, "notes_on_the_results": {"notes": ["The plasma frequency is 3.84 eV in the ab plane and 3.60 along c, with a root mean square of 3.76. On their own k-mesh, these sums have 0.63 states per eV and atom at the Fermi level.", "The resistivity times λ is 15.2 × 10⁻¹⁶ Ω m² in the ab plane and 17.4 along c, with a harmonic mean of 15.9."]}, "run_times": {"this_property": ["r²SCAN single point with band energies, 3 runs (5 atoms, 512 k-points): from 14 s (bands at 87 k-points) to 31 s (bands at 320 k-points) on 4 vCPUs (AMD EPYC), summing to 65 s.", "BoltzTraP2, band interpolation and Boltzmann transport, 2 runs (5 atoms, 4 bands): 4 s (87 irreducible k-points) and 4 s (187 irreducible k-points) on 4 vCPUs (AMD EPYC).", "Together these used 4.9 vCPU-minutes."]}}